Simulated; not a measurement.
{"formula": "MgZnS2", "space_group": "P-4m2", "property": "point defect", "of": {"defect": "Li on Mg's site"}, "method": {"name": "r²SCAN supercell at one k-point, searched from several starting structures in PBEsol, corrected for its size, and set against HSE06's band edges", "program": "VASP 6.6.1, with our DFT code for the band edges and the permittivity, and pydefect 0.10.1 for the correction", "known_error": "Twenty-four acceptors' levels were 0.26 eV from measured ones on average, and mostly too deep, and localised holes were up to 0.8 eV too deep; formation energies were 0.5 eV off for Schottky and Frenkel pairs, nearly all in halides, and a like calculation of neutral oxygen vacancies was 0.8 eV off."}, "notes": ["Charges from +3 to −1 were calculated, in a supercell of 48 atoms whose images lie 10.3 Å apart. There, at one mean-value k-point, away from Γ, VASP relaxed 16 defect structures with PBEsol, and then, with r²SCAN, the best at each charge that the defect held. A relaxation stops, often at its first step in the second functional, once it is predicted to gain under 4 meV more in the first or 8 meV in the second, and that gain is counted. One that runs out of steps may have up to 50 meV left. The size correction (after Kumagai and Oba) uses a static permittivity of 7.2 to 7.5 by axis.", "This Li has no valence electron left to give once the defect's charge is −1, so at +1 the further holes are on the host's atoms. Only the nearest neighbours are listed, so longer bonds may be left out. HSE06 often makes so wide a gap too narrow, by a few tenths of an eV or, in the widest, by over 2 eV, so levels may lie further from one edge or both than is given, and one just inside the true gap may be missed. The edges' error also passes into the formation energies of charged states, and of those with a shallow or localised carrier.", "The remaining notes are on the crystal's structure and ground state.", "The gap in r²SCAN is typically 20 to 30% too narrow, by our tests."], "caution": "Some of these results are doubtful; see the notes after them.", "structure": {"cell": {"a": 3.901, "c": 5.545}, "sites": [["Mg", "1a", 0, 0, 0], ["Zn", "1c", 0.5, 0.5, 0.5], ["S", "2g", 0, 0.5, 0.2626]], "relaxed_in": "r²SCAN", "starting_structure": "a calculated one from the Materials Project"}, "values": {"host_band_gap_eV": 3.81, "stable_charges": [1, 0, -1], "transition_levels": [{"charges": "+1/0", "above_valence_band_eV": null, "below_conduction_band_eV": null}, {"charges": "0/-1", "above_valence_band_eV": 0.89, "below_conduction_band_eV": 2.92, "kind": "hole localised at the defect"}], "formation_energy_with_fermi_level_at_valence_band_top_eV": {"+1": 1.03, "0": 1.08, "-1": 1.97}, "formation_energy_with_fermi_level_in_mid_gap_eV": 0.07, "growth_for_these_energies": {"favours_the_defect": "most", "chemical_potentials_from_elements_at_0_K_eV": {"Li": -2.27, "Mg": -3.35}, "in_equilibrium_with": ["the phases into which the crystal would decompose, in its place", "elemental S", "solid MgS from the Materials Project", "solid Li₂S from the Materials Project"]}, "unpaired_electrons": {"+1": 0, "0": 1, "-1": 0}, "capture_of_a_carrier": {"charge_before": 0, "captures": "electron", "zero_phonon_line_eV": 2.92, "relaxation_energy_eV": 0.58, "mean_phonon_energy_meV": 32, "huang_rhys_factor": 18.2, "classical_barrier_to_nonradiative_capture_eV": 2.37, "emission_peak_if_radiative_eV": 2.34, "emission_width_at_300_K_eV": 0.43}}, "ground_state": {"method": "r²SCAN", "program": "our DFT code", "energy_above_hull_meV_per_atom": 31, "magnetic_order": "none"}, "notes_on_the_results": {"notes": ["Aligned by the mean electrostatic potential, HSE06's valence-band top lies 0.46 eV below r²SCAN's, and its conduction-band bottom 0.13 eV above r²SCAN's, whose gap is 3.22 eV with the supercell's settings. Unless it is said below, a deep level stays put while those edges move, so its depth changes by that edge's shift.", "The level (+1/0) isn't settled, since if the localised hole comes out too deep, it comes out too near the valence band. The crossing (+1/−1) doesn't depend on that, and lies 0.47 eV above the valence-band top. At the level (0/−1) the hole is localised on a single S (one with 1 Li, 1 Mg and 2 Zn neighbours). Its energy is taken from the orbital that it empties, in the distorted cell with that orbital filled, since r²SCAN would spread it out, and moves with the valence-band top from r²SCAN to HSE06.", "At a charge of −1, it has 4 S at 2.40 Å, where Mg had 4 S at 2.43 Å. At a charge of +1, it has 4 S at 2.28 to 2.43 Å, where Mg had 4 S at 2.43 Å, and lies 0.4 Å off the site, and 2 S atoms have moved 0.9 Å off their sites, and two S have formed a bond of 2.13 Å. At a charge of 0 the defect has the localised hole. 62% of its orbital is on one S, with 12% in all on two more S nearby. The first S's 2 bonds to Zn, of 2.32 Å, lengthen by 0.07 Å, its bond to Li, of 2.40 Å, lengthens by 0.41 Å, and its bond to Mg, of 2.40 Å, lengthens by 0.11 Å. The S moves 0.27 Å relative to those neighbours.", "These energies put the crystal 31 meV per atom above its competing phases of other formulas, so it is taken as level with them, which narrows the chemical potentials' range or fixes them.", "At a charge of 0 the defect can capture an electron from the conduction-band bottom, which frees 2.92 eV. The atoms then move, by 2.7 amu^½ Å in mass-weighted distance, and give 0.58 eV to phonons, so the emission peaks at 2.34 eV. Of that relaxation, 0.17 eV is the correction for the cell's size, mostly for the ions' polarisation beyond it. The motion and its forces are only those within the cell. By the forces that set off that motion, the phonons' mean energy is 32 meV, and so the Huang–Rhys factor is 18. That makes the band 0.32 eV wide at half its height in the cold, and 0.43 eV at 300 K. The two states' parabolas cross 2.4 eV up, which is the classical barrier to capture without light. Any error in HSE06's gap passes into these energies. Stiff modes rule the phonons' mean energy, so the Huang–Rhys factor is a lower bound. In our tests in GaN, this method's emission peaks were 0.15 to 0.9 eV too low.", "These numbers aren't settled, and are only for information. Counted from the valence-band top, the runs put the level (+1/0) at 0.06 eV.", "With the Fermi level less than 1.84 eV below the conduction-band bottom its energy is below zero, so it would form until it had pushed the Fermi level back."]}, "run_times": {"this_property": ["Our DFT code, r²SCAN single point (4 atoms, 96 k-points): 4 s on 4 vCPUs (AMD EPYC).", "Our DFT code, HSE06 single point (4 atoms, 64 k-points): 4 s on 16 vCPUs (AMD EPYC).", "Our DFT code, r²SCAN single point with band energies (4 atoms, 216 k-points, bands at 4 k-points): 5 s on 4 vCPUs (Intel Xeon 6975P-C).", "Our DFT code, r²SCAN DFPT Γ-point phonons, permittivity and Born charges with their ground state (4 atoms, 96 k-points, further k-points of its own for the field's response): 24 s on 4 vCPUs (Intel Xeon 6975P-C).", "pydefect, finite-size charge corrections, 23 runs: 2 to 3 s each on 4 vCPUs, summing to 48 s.", "Its runs, timed or not, include those on the perfect crystal, and any on an element, but not those behind its hull of competing phases."]}}